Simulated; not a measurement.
{"formula": "PbHfO3", "space_group": "Pbam", "property": "orbital make-up of the electronic states", "method": {"name": "r²SCAN, with Löwdin's projections of the states", "program": "our DFT code", "known_error": "In our tests on 61 crystals, our DFT code and VASP agreed within 0.05 eV on a centre and 1 point on a share nine times in ten, but another choice of orbitals often changes a share by 10 to 60% of itself, and typically moves a centre by 0.1 eV, or by 0.3 for an early metal's d and 0.7 for a metal's p."}, "notes": ["Our DFT code projects the states on free atoms' orbitals, made orthogonal by Löwdin's method, and our own script averages over energy, so counts and shares are approximate.", "A shell's centre is the mean energy of the middle 80% of its filled states, over all its element's atoms, and its marks are the means around their 10% and 90% points. Its count includes its share of the bonds, so a formally empty shell has one too.", "What a shell has below the lowest energy that is counted, as in the 2s bands of N, O and F, is left out, so its count can be short.", "Energies are from the valence-band top, and states are counted down to −12 eV, or −17 for Pb 6s. A shell may have gaps between its marks, so its centre is a mean and needn't be a level. Weight in a distant band can pull a mark far out, and the centre too.", "The shares of the highest filled and the lowest empty state are means over any states that are degenerate with them. Those within 0.3 eV can differ, since a flatter band nearby can outweigh that state.", "The rest of the states lies in shells that aren't named, such as most elements' outer s, or in no orbital, as between the atoms. Most metals' empty p shells aren't projected on, so their neighbours' counts and shares take in part of that weight.", "These states are calculated without spin–orbit coupling, which would split Hf 5d and Pb 6p.", "The remaining notes are on the crystal's structure and ground state.", "The gap in r²SCAN is typically 20 to 30% too narrow, by our tests.", "With spin–orbit coupling a gap in r²SCAN is usually too narrow, so it needn't be nearer the real one than the gap without."], "caution": "The crystal's structure or ground state is in some doubt; see the notes after the results.", "values": {"filled_shells": {"Pb 6s": {"electrons_per_atom": 1.8, "centre_eV": -5.53, "lower_mark_eV": -7.3, "upper_mark_eV": -0.7}, "Pb 6p": {"electrons_per_atom": 0.9, "centre_eV": -3.09, "lower_mark_eV": -4.5, "upper_mark_eV": -1.2}, "Hf 5d": {"electrons_per_atom": 1.7, "centre_eV": -3.52, "lower_mark_eV": -6.0, "upper_mark_eV": -1.7}, "O 2p": {"electrons_per_atom": 5.0, "centre_eV": -2.38, "lower_mark_eV": -4.5, "upper_mark_eV": -0.8}}, "shares_within_0.3_eV_of_the_valence_band_top_percent": {"O 2p": 73, "Pb 6s": 21, "Pb 6p": 3, "Hf 5d": 1, "the rest": 2}, "shares_within_0.3_eV_of_the_conduction_band_bottom_percent": {"Pb 6p": 68, "O 2p": 8, "Hf 5d": 6, "the rest": 18}, "shares_of_the_highest_filled_state_percent": {"O 2p": 74, "Pb 6s": 23, "Pb 6p": 2, "the rest": 1}, "shares_of_the_lowest_empty_state_percent": {"Pb 6p": 70, "Hf 5d": 6, "O 2p": 5, "the rest": 19}}, "structure": {"cell": {"a": 5.87, "b": 11.733, "c": 8.186}, "sites": [["Pb", "4g", 0.2061, 0.1301, 0], ["Pb", "4h", 0.1999, 0.1243, 0.5], ["Hf", "8i", 0.2413, 0.3761, 0.2504], ["O", "4e", 0, 0, 0.2928], ["O", "4f", 0, 0.5, 0.2685], ["O", "4g", 0.2039, 0.9018, 0], ["O", "4h", 0.2273, 0.8465, 0.5], ["O", "8i", 0.0285, 0.2394, 0.2221]], "relaxed_in": "r²SCAN", "starting_structure": "a measured one from the Crystallography Open Database"}, "ground_state": {"method": "r²SCAN", "program": "our DFT code", "energy_above_hull_meV_per_atom": 19, "magnetic_order": "none"}, "notes_on_the_results": {"notes": ["The remaining notes are on the crystal's structure and ground state.", "The ground state's band edges weren't searched for again with spin–orbit coupling, so its gap with that may be too wide."]}, "run_times": {"this_property": ["Our DFT code, r²SCAN single point with density of states (40 atoms, 45 k-points, 350-point k-mesh for the density of states): 3.2 min on 16 vCPUs (Intel Xeon)."]}}